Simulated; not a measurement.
{"title": "A matched pair for the selective deposition of HfO₂: Hf(NMe₂)₄, with aniline as the inhibitor, on W(110) and on AlN", "precursor": "Hf(NMe₂)₄ [tetrakis(dimethylamido)hafnium]", "inhibitor": "aniline", "co-reactant": "H₂O [water]", "series": ["Selective deposition: Hf(NMe₂)₄ [tetrakis(dimethylamido)hafnium], after each inhibitor, on two surfaces. The first is bare W(110), and the second is AlN(0001), with NH₂ on three in four of the top Al atoms and NH₃ on the rest", "Selective deposition: Hf(NMe₂)₄ [tetrakis(dimethylamido)hafnium], after aniline, on two surfaces. The first is bare W(110), and the second is each member in turn"], "method": "Plane-wave PAW DFT, on periodic slabs. Learned potentials quenched any glass and proposed the poses and paths, and r²SCAN+rVV10 refined the lowest, so it gives the structures, bond lengths and charges. The other functionals' energies are single points on those structures, with hybrids only where the slab has a gap. A lower pose or path may exist, and only a few sorts of first reaction were searched. On a layer those were up to three sorts at what is left of the surface, and one attack on the inhibitor.", "known_errors": "Such calculations failed our test of whether they predict a measured selectivity. A kinetic rule, which we fixed beforehand, turned their energies into a call of growth on one surface, on the other, or with no selectivity. It was right for 22 of 50 published cases (44%), where always saying “no selectivity” is right for 25. Of the 25 selective cases it got 6 and had 3 backwards, and it called 9 of the other 25 selective. Where all the functionals agreed it was right for 19 of 38. On 24 further cases it got 11, as does that same guess. This tests the slabs, the energies and that rule together, and says nothing of any one energy's accuracy. The simpler comparisons of rates that are given here weren't tested themselves, and neither they nor the methods' agreement should be read as a forecast of whether or where a film grows. Each surface is one small, ideal patch, which is taken to stay as it is. A rate is that of the most reactive site that was found, however scarce, so a face with few such sites can seem as reactive as one with many. Steps, grain boundaries, dirt, later reactions, the precursor's decomposition in the gas and the growth of nuclei are left out, so a ratio of first steps' rates isn't a film's selectivity. This method's transition states missed our check against measurements: r²SCAN+rVV10 put 18 of 19, mostly of small molecules on silicon and metals, lower against the gas than experiments do, and was off by 0.38 eV on average (76% of their mean size, or 3.7 decades in a rate at 250 °C), and rev-vdW-DF2 by 0.30 eV (59%). A second check judged r²SCAN+rVV10's mean errors by pass marks that we fixed beforehand. Its measurements are mostly of small molecules, and its desorptions mostly of weakly bound ones, near 200 K. The 55 free-energy barriers to desorption from metals were 22% off, mostly too high, which passes, but is no better than guessing one value for all (rev-vdW-DF2 was 30% off, mostly too low, and misses). Without Au and Ag r²SCAN+rVV10's error is 32%, which would miss. The 31 on bare oxides and graphite were 18% off, which passes (rev-vdW-DF2 was 29% off, and misses). The 20 prefactors of desorption were 1.5 decades off, mostly too high, which only just passes, but is no better than guessing one value for all. The 16 free-energy barriers to a first reaction on metals were 26% off, mostly too low, which misses (rev-vdW-DF2 was 26% off, mostly too low, and misses). The 14 free-energy barriers to a layer's decomposition on metals were 51% off, mostly too high, which misses, and is no better than guessing one value for all (rev-vdW-DF2 was 50% off, and misses). The worst was four times too high, in a perfect layer that left its fragments no free site, and 3 more layers gave no value. The 10 chances that a precursor reacts at a collision were 4.2 decades off, too high in 8, which misses, and is no better than guessing one value for all (rev-vdW-DF2 was 4.0 decades off, too high in 8, and misses). About half of those references are our estimates from the dose that saturates a face, whereas the calculation is for its best site. The 12 chances that H₂ or CH₄ reacts at a collision with a metal were 1.6 decades off, too high in 12, which passes (rev-vdW-DF2 was 1.0 decades off, too high in 10, and passes). The 43 full layers' densities were 27% off, which misses. On metals the outcome was right for 42 of 43 molecules that react on heating, and 18 of 27 that leave whole, which misses. Another 5 of its slowest cases hadn't ended. No rate was checked for a precursor of Mo, Ru or Hf, on a native oxide, or for any precursor on a layer.", "definitions": "Energies are electronic ones, in eV, with no zero-point term. A binding energy, a top and a reaction energy count from the surface and the molecule apart, and are negative where they lie lower. A reaction's top is its highest saddle, or what stands in for one, and its products may lie higher still. Its barrier is that top above the whole molecule's bound state, as it's given. No barrier was searched between that state and the gas or a path's start, so the desorption barrier is taken as the binding's size. A reaction's values are those of the site where its path was followed, and its product may lie lower at another. A table of the fastest reaction's rates takes each method's own fastest at each temperature. But on a layer each reaction's way in from the gas was followed too, and gives the top where it's the harder step. A layer's loss counts from the intact layer, with any co-reactant apart. It's that of one of the better-held molecules, so a weaker one may go sooner, and the last ones later. A method that has no value for it is given r²SCAN+rVV10's in the fates. Those and the uptakes are a freshly dosed layer's, before any co-reactant. A star marks what is bound to the surface, and ·H a molecule or ligand that has taken up a hydrogen.", "rates": {"about": "Rates are by transition-state theory, from each named method's energies on r²SCAN+rVV10's structures, with a value for each temperature. The spread is the range of the methods' logarithms. rev-vdW-DF2 and optB88-vdW are close kin, so their agreement shows little. Gases are ideal, with their translation, rigid rotation, symmetry number and spin. Calculated vibrations are r²SCAN+rVV10's harmonic ones, of the whole molecule and of the surface's light atoms that it engages. A small imaginary one counts as real, and any under 50 cm⁻¹ is raised to that. Estimated vibrations come from a rule of ours, which turns a gas's rigid motions into soft vibrations and is fitted to calculated ones, so their prefactors are only typical ones. On 919 calculated states, most of them outside that fit, it misses the free energy's thermal part by 12% on average (about 13-fold in a rate at 280 °C), and by far more with bulky ligands, so it's shifted to match a like calculated state where there is one. For a bulky precursor that is bonded or reacting on an insulator's layer, that shift instead comes from fits of ours to how tightly its structure is held, made on about 4,000 calculated states. With each face left out in turn, they miss those states' thermal part by 5% on average (about threefold in a rate at 250 °C). They're less sure in the most crowded states, and at a top that is no saddle. On a conductor's layer the same fits are used, and are less sure, since they were made on insulators. They're corrected there by half of their mean miss on the clean face, for that precursor or else for others. Every site is taken to cover 0.2 nm², to match the calculated one, to ignore its neighbours and to trap each molecule that strikes it while it's empty. Desorption follows from that by detailed balance. “At once” marks a constant over kT/h, about 10¹³ s⁻¹, where this theory fails and no spread is given. A reaction's rate is how fast an unreacted site is converted for good, if that were its only reaction. A product can fall back until its by-product leaves, or until a further step uses it up, which is assumed to take a second. Only the time that a site spends unreacted is counted, so a rate can exceed that step's. A layer's group that leaves as a molecule counts as lost only once it's in the gas. An H atom that splits off an arriving molecule on a metal is assumed not to return. The rate includes the wait for a molecule, so it can't exceed the collisions, and methods that all reach that limit may still differ on the barrier. Tunnelling, other conformers and a weakly bound molecule's free gliding are left out, so the spread isn't the whole error. These are single steps on an ideal face, and not rates of growth.", "celsius": [150, 250, 350], "pressures_Pa": {"precursor": 10, "inhibitor": 100, "co-reactant": 100}}, "surfaces": {"W(110)": {"is": "bare W(110)", "work_function_eV": {"r²SCAN+rVV10": 4.99}}, "AlN": {"is": "AlN(0001), with NH₂ on three in four of the top Al atoms and NH₃ on the rest", "note": "The slab is undoped, so the field of the crystal's spontaneous polarisation isn't screened by carriers. Its lowest empty level lies at its back, which narrows its gap and can take an adsorbate's electron.", "slab's_band_edges_from_the_vacuum_eV": {"r²SCAN+rVV10": {"highest_filled": -5.23, "lowest_empty": -2.34}, "HSE06-D3(BJ)": {"highest_filled": -5.87, "lowest_empty": -2.4}}}}, "precursor_on_the_clean_surfaces": {"W(110)": {"cell": "1.13 nm², 64 atoms before the gas, 3×3 k-points and 510 eV", "whole_molecule": {"held_by": "3 bonds between its Hf and the face's W and 3 bonds between its N and the face's W", "shortest_distances_Å": {"its Hf to the face's W": 2.97, "its N to the face's W": 2.3}, "its_most_stretched_bond": "Hf–N, by 7%", "bader_charge_of_the_bound_molecule_e": -0.37, "binding_energy_eV": {"r²SCAN+rVV10": -4.02, "rev-vdW-DF2": -3.41, "optB88-vdW": -3.36, "spread": "0.66 eV (16%)"}, "vibrations": "calculated", "desorption": {"log10_prefactor_per_second_at_250_C": 23.8, "log10_rate_constant_per_second": {"r²SCAN+rVV10": [-23.7, -14.6, -8.5], "rev-vdW-DF2": [-16.6, -8.8, -3.6], "optB88-vdW": [-15.9, -8.3, -3.2], "spread": [7.8, 6.3, 5.3]}}}, "fastest_reaction_by_r²SCAN+rVV10_at_250_C": {"equation": "Hf(NMe₂)₄ → C₈H₂₃HfN₄* + H*, by C–H scission", "sort": "scission of one of its C–H bonds", "lengths_at_its_top_Å": {"C–H, parting": 1.48}, "bader_charge_of_the_gas's_atoms_at_its_end_e": -1.24, "barrier_eV": {"r²SCAN+rVV10": 0.4, "rev-vdW-DF2": 0.37, "optB88-vdW": 0.44, "spread": "0.07 eV (18%)"}, "top_eV": {"r²SCAN+rVV10": -3.62, "rev-vdW-DF2": -3.04, "optB88-vdW": -2.92, "spread": "0.70 eV (19%)"}, "reaction_energy_eV": {"r²SCAN+rVV10": -4.89, "rev-vdW-DF2": -4.13, "optB88-vdW": -3.96, "spread": "0.93 eV (19%)"}, "vibrations": "calculated", "log10_prefactor_per_second_at_250_C": 13.2}, "log10_rate_of_the_fastest_reaction_per_site_per_second": {"r²SCAN+rVV10": [4.1, 4.1, 4.0], "rev-vdW-DF2": [4.1, 4.1, 4.0], "optB88-vdW": [4.1, 4.1, 4.0], "spread": [0.0, 0.0, 0.0]}, "other_reactions": [{"equation": "Hf(NMe₂)₄ → Hf(NMe₂)₃* + NMe₂*", "doubts": ["Some of these results are doubtful; see the notes after them."], "r²SCAN+rVV10": {"top_eV": -3.58, "reaction_energy_eV": -4.24}, "notes_on_the_results": {"doubts": ["At 250 °C its product mostly falls back.", "One of its bonds parts where no saddle was located, so its saddle is that of another stage."]}}]}, "AlN": {"cell": "1.00 nm², 144 atoms before the gas, 1×1 k-points and 510 eV", "whole_molecule": {"held_by": "no bond or hydrogen bond, going by distances", "shortest_distances_Å": {"its H to the face's H": 2.07}, "bader_charge_of_the_bound_molecule_e": 0.0, "binding_energy_eV": {"r²SCAN+rVV10": -0.78, "rev-vdW-DF2": -0.64, "optB88-vdW": -0.98, "HSE06-D3(BJ)": -0.8, "ωB97M-V": -0.89, "spread": "0.34 eV (44%)"}, "vibrations": "calculated", "desorption": {"log10_rate_constant_per_second": {"r²SCAN+rVV10": [11.8, "at once", "at once"], "rev-vdW-DF2": ["at once", "at once", "at once"], "optB88-vdW": [9.5, 11.5, 12.8], "HSE06-D3(BJ)": [11.6, "at once", "at once"], "ωB97M-V": [10.6, 12.4, "at once"]}}}, "fastest_reaction_by_r²SCAN+rVV10_at_250_C": {"equation": "N–H* + Hf(NMe₂)₄ → N–Hf(NMe₂)₃* + HNMe₂", "doubts": ["Some of these results are doubtful; see the notes after them."], "sort": "exchange of its NMe₂ with the face's N–H", "lengths_at_its_top_Å": {"N–H, parting": 1.39, "H–N, forming": 1.22, "Hf–N, forming": 2.54}, "barrier_eV": {"r²SCAN+rVV10": 0.66, "rev-vdW-DF2": 0.78, "optB88-vdW": 0.77, "HSE06-D3(BJ)": 0.74, "ωB97M-V": 0.71, "spread": "0.12 eV (18%)"}, "top_eV": {"r²SCAN+rVV10": -0.13, "rev-vdW-DF2": 0.14, "optB88-vdW": -0.21, "HSE06-D3(BJ)": -0.06, "ωB97M-V": -0.19, "spread": "0.35 eV (269%)"}, "reaction_energy_with_the_by_product_in_the_gas_eV": {"r²SCAN+rVV10": -1.3, "rev-vdW-DF2": -0.94, "optB88-vdW": -1.22, "HSE06-D3(BJ)": -1.4, "ωB97M-V": -1.63, "spread": "0.69 eV (53%)"}, "desorption_barrier_of_the_by_product_eV": "The products lie under 0.1 eV higher apart than where the path ended, which may be a strained state.", "vibrations": "calculated", "log10_prefactor_per_second_at_250_C": 11.1, "notes_on_the_results": {"doubts": ["A neighbouring proton served, and at the path's end its group hasn't got the reacting group's own in return.", "On its path the molecule comes near its periodic image, so the values include that contact."]}}, "log10_rate_of_the_fastest_reaction_per_site_per_second": {"r²SCAN+rVV10": [-4.1, -4.2, -4.2], "rev-vdW-DF2": [-7.3, -6.7, -6.3], "optB88-vdW": [-2.9, -3.2, -3.4], "HSE06-D3(BJ)": [-4.7, -4.6, -4.6], "ωB97M-V": [-2.8, -3.2, -3.5], "spread": [4.5, 3.5, 2.9]}}}, "inhibitor_on_the_clean_surfaces": {"W(110)": {"cell": "1.13 nm², 64 atoms before the gas, 3×3 k-points and 510 eV", "whole_molecule": {"held_by": "10 bonds between its C and the face's W and 1 bond between its N and the face's W", "shortest_distances_Å": {"its C to the face's W": 2.19, "its N to the face's W": 2.28}, "its_most_stretched_bond": "C–C, by 6%", "bader_charge_of_the_bound_molecule_e": -1.12, "binding_energy_eV": {"r²SCAN+rVV10": -3.68, "rev-vdW-DF2": -3.2, "optB88-vdW": -2.91, "spread": "0.77 eV (21%)"}, "vibrations": "calculated", "desorption": {"log10_prefactor_per_second_at_250_C": 19.5, "log10_rate_constant_per_second": {"r²SCAN+rVV10": [-24.6, -16.1, -10.4], "rev-vdW-DF2": [-18.8, -11.5, -6.5], "optB88-vdW": [-15.3, -8.7, -4.2], "spread": [9.3, 7.4, 6.2]}}}, "fastest_reaction_by_r²SCAN+rVV10_at_250_C": {"equation": "aniline → NHPh* + H*, by N–H scission", "doubts": ["Some of these results are doubtful; see the notes after them."], "sort": "scission of its N–H bond", "lengths_at_its_top_Å": {"N–H, parting": 1.38}, "bader_charge_of_the_gas's_atoms_at_its_end_e": -1.82, "barrier_eV": {"r²SCAN+rVV10": 0.92, "rev-vdW-DF2": 0.89, "optB88-vdW": 0.91, "spread": "0.03 eV (3%)"}, "top_eV": {"r²SCAN+rVV10": -2.77, "rev-vdW-DF2": -2.31, "optB88-vdW": -2.0, "spread": "0.77 eV (28%)"}, "reaction_energy_eV": {"r²SCAN+rVV10": -3.94, "rev-vdW-DF2": -3.4, "optB88-vdW": -3.14, "spread": "0.80 eV (20%)"}, "vibrations": "calculated", "log10_prefactor_per_second_at_250_C": 13.5, "notes_on_the_results": {"doubts": ["By r²SCAN+rVV10 at 250 °C its H could return within a second, so its rate holds only if that H is carried off.", "Its reaction energy is that of a lower form of the product, to which no way was calculated."]}}, "log10_rate_of_the_fastest_reaction_per_site_per_second": {"r²SCAN+rVV10": [4.4, 5.3, 5.3], "rev-vdW-DF2": [4.8, 5.3, 5.3], "optB88-vdW": [4.5, 5.3, 5.3], "spread": [0.4, 0.0, 0.0]}, "other_reactions": [{"equation": "aniline → C₆H₆N* + H*, by C–H scission", "r²SCAN+rVV10": {"top_eV": -2.75, "reaction_energy_eV": -3.82}}]}, "AlN": {"cell": "1.00 nm², 144 atoms before the gas, 1×1 k-points and 510 eV", "whole_molecule": {"held_by": "no bond or hydrogen bond, going by distances", "shortest_distances_Å": {"its H to the face's H": 2.3}, "bader_charge_of_the_bound_molecule_e": 0.01, "binding_energy_eV": {"r²SCAN+rVV10": -0.66, "rev-vdW-DF2": -0.56, "optB88-vdW": -0.74, "HSE06-D3(BJ)": -0.65, "ωB97M-V": -0.73, "spread": "0.18 eV (27%)"}, "vibrations": "calculated", "desorption": {"log10_prefactor_per_second_at_250_C": 16.7, "log10_rate_constant_per_second": {"r²SCAN+rVV10": [10.1, 11.4, 12.2], "rev-vdW-DF2": [11.2, 12.3, 13.0], "optB88-vdW": [9.1, 10.6, 11.6], "HSE06-D3(BJ)": [10.2, 11.5, 12.3], "ωB97M-V": [9.3, 10.7, 11.7], "spread": [2.1, 1.7, 1.4]}}}, "fastest_reaction_by_r²SCAN+rVV10_at_250_C": {"equation": "NH₂* + aniline → NHPh* + NH₃", "doubts": ["Some of these results are doubtful; see the notes after them."], "sort": "condensation of its N–H with the face's N–H group", "lengths_at_its_top_Å": {"N–H, parting": 1.02, "H–N, forming": 2.5, "Al–N, forming": 3.63}, "barrier_eV": {"r²SCAN+rVV10": 1.91, "rev-vdW-DF2": 1.74, "optB88-vdW": 1.76, "HSE06-D3(BJ)": 1.92, "ωB97M-V": 1.87, "spread": "0.18 eV (9%)"}, "top_eV": {"r²SCAN+rVV10": 1.25, "rev-vdW-DF2": 1.18, "optB88-vdW": 1.02, "HSE06-D3(BJ)": 1.27, "ωB97M-V": 1.14, "spread": "0.25 eV (20%)"}, "reaction_energy_with_the_by_product_in_the_gas_eV": {"r²SCAN+rVV10": 0.35, "rev-vdW-DF2": 0.4, "optB88-vdW": 0.31, "HSE06-D3(BJ)": 0.28, "ωB97M-V": 0.33, "spread": "0.12 eV (34%)"}, "desorption_barrier_of_the_by_product_eV": {"r²SCAN+rVV10": 0.34, "rev-vdW-DF2": 0.3, "optB88-vdW": 0.36, "HSE06-D3(BJ)": 0.32, "ωB97M-V": 0.34, "spread": "0.06 eV (18%)"}, "vibrations": "calculated", "log10_prefactor_per_second_at_250_C": 12.0, "notes_on_the_results": {"doubts": ["A stretch of its way has no located saddle, and a higher one may lie there.", "Its saddle is very loose, or another motion's."]}}, "log10_rate_of_the_fastest_reaction_per_site_per_second": {"r²SCAN+rVV10": [-15.5, -12.4, -10.3], "rev-vdW-DF2": [-14.6, -11.7, -9.7], "optB88-vdW": [-12.6, -10.1, -8.4], "HSE06-D3(BJ)": [-15.6, -12.6, -10.5], "ωB97M-V": [-14.1, -11.4, -9.4], "spread": [3.0, 2.5, 2.1]}}}, "inhibitor_layers": {"W(110)": {"form": "a layer of C₆H₆N from aniline, held by N–W and C–W bonds (aniline → C₆H₆N* + ½ H₂)", "molecules_in_the_cell": 4, "molecules_per_nm2": 2.7, "height_Å": 3.5, "bonds_to_the_face": {"N–W": {"for_each_molecule": 2.0, "mean_Å": 2.21}, "C–W": {"for_each_molecule": 6.0, "mean_Å": 2.4}}, "share_of_the_face_hidden_from_above": 0.9, "widest_opening_from_above_Å": 1.9, "widest_opening_with_one_missing_Å": 4.2, "energy_of_adding_the_first_eV": {"r²SCAN+rVV10": -3.16, "rev-vdW-DF2": -2.84, "optB88-vdW": -2.62, "spread": "0.54 eV (17%)"}, "loss_by_H₂O": {"equation": "C₆H₆N* + H₂O → aniline + OH*", "doubts": ["Some of these results are doubtful; see the notes after them."], "note": "In r²SCAN+rVV10 its top is crossed far faster than this, and the rate is set by the escape of what leaves.", "vibrations": "calculated", "notes_on_the_results": {"doubts": ["The layer is crowded, in that its weakest molecule gains 1.6 eV less than a lone one in r²SCAN+rVV10. Any one molecule's loss can relieve that, so a fast loss may only thin the layer."]}}}, "AlN": {"no_layer": "No layer was built, since by r²SCAN+rVV10 the whole molecule leaves within a second even at 100 °C, and no reaction that was found would leave a lasting product within an hour at 1 kPa and up to 400 °C."}}, "precursor_on_a_full_layer": {"W(110)": {"cell": "1.48 nm², with 136 atoms in the slab and its layer, 2×2 k-points and a cutoff of 510 eV", "whole_molecule": {"held_by": "no bond or hydrogen bond, going by distances", "shortest_distances_Å": {"its H to an inhibitor's H": 2.1}, "height_of_its_Hf_above_the_undisturbed_layer's_highest_heavy_atom_Å": 1.7, "bader_charge_of_the_bound_molecule_e": -0.01, "binding_energy_eV": {"r²SCAN+rVV10": -0.97, "rev-vdW-DF2": -0.82, "optB88-vdW": -1.12, "spread": "0.30 eV (31%)"}, "vibrations": "estimated", "desorption": {"log10_prefactor_per_second_at_250_C": 19.1, "log10_rate_constant_per_second": {"r²SCAN+rVV10": [8.8, 10.8, 12.1], "rev-vdW-DF2": [10.6, 12.3, "at once"], "optB88-vdW": [7.1, 9.4, 11.0], "spread": [3.5, 2.9, null]}}}, "fastest_reaction_by_r²SCAN+rVV10_at_250_C": {"equation": "Hf(NMe₂)₄ → C₈H₂₃HfN₄* + H*, by C–H scission", "doubts": ["Some of these results are doubtful; see the notes after them."], "sort": "scission of one of its C–H bonds", "lengths_at_its_top_Å": {"C–H, parting": 1.63}, "barrier_eV": {"r²SCAN+rVV10": 1.0, "rev-vdW-DF2": 1.15, "optB88-vdW": 1.25, "spread": "0.25 eV (25%)"}, "top_eV": {"r²SCAN+rVV10": 0.03, "rev-vdW-DF2": 0.33, "optB88-vdW": 0.13, "spread": "0.30 eV"}, "reaction_energy_eV": {"r²SCAN+rVV10": -0.86, "rev-vdW-DF2": -0.47, "optB88-vdW": -0.64, "spread": "0.39 eV (45%)"}, "vibrations": "estimated", "log10_prefactor_per_second_at_250_C": 11.6, "notes_on_the_results": {"doubts": ["By r²SCAN+rVV10 at 250 °C its H could return within a second, so its rate holds only if that H is carried off.", "Its saddle wasn't followed down to the reactants and the products.", "The search moved inhibitors by up to 1.9 Å across the face, and the energies include that. No barrier to those moves was calculated, so the layer may block more than this shows."]}}, "log10_rate_of_the_fastest_reaction_per_site_per_second": {"r²SCAN+rVV10": [-2.8, -3.0, -3.0], "rev-vdW-DF2": [-6.4, -5.9, -5.5], "optB88-vdW": [-4.0, -4.0, -3.9], "spread": [3.6, 2.9, 2.5]}, "other_reactions": [{"equation": "Hf(NMe₂)₄ → Hf(NMe₂)₃* + NMe₂*", "doubts": ["Some of these results are doubtful; see the notes after them."], "r²SCAN+rVV10": {"top_eV": 0.53, "reaction_energy_eV": -0.54}, "notes_on_the_results": {"doubts": ["At 250 °C its product mostly falls back.", "The search moved inhibitors by up to 2.3 Å across the face, and the energies include that. No barrier to those moves was calculated, so the layer may block more than this shows."]}}, {"equation": "[C₆H₅N]H* + Hf(NMe₂)₄ → [C₆H₅N]Hf(NMe₂)₃* + HNMe₂, where the inhibitor's group is in square brackets", "r²SCAN+rVV10": {"reaction_energy_with_the_by_product_in_the_gas_eV": -0.62}}]}}, "precursor_on_a_layer_with_one_molecule_missing": {"W(110)": {"cell": "1.48 nm², with 123 atoms in the slab and its layer, 2×2 k-points and a cutoff of 510 eV", "whole_molecule": {"held_by": "hydrogen bonding of its N to an inhibitor's H", "shortest_distances_Å": {"its N to an inhibitor's H": 2.35}, "height_of_its_Hf_above_the_undisturbed_layer's_highest_heavy_atom_Å": 2.6, "bader_charge_of_the_bound_molecule_e": -0.05, "binding_energy_eV": {"r²SCAN+rVV10": -1.08, "rev-vdW-DF2": -0.88, "optB88-vdW": -1.17, "spread": "0.29 eV (27%)"}, "vibrations": "estimated", "desorption": {"log10_prefactor_per_second_at_250_C": 19.1, "log10_rate_constant_per_second": {"r²SCAN+rVV10": [7.6, 9.8, 11.3], "rev-vdW-DF2": [10.0, 11.7, 12.9], "optB88-vdW": [6.4, 8.9, 10.5], "spread": [3.6, 2.8, 2.4]}}}, "fastest_reaction_by_r²SCAN+rVV10_at_250_C": {"equation": "[C₆H₅N]H* + Hf(NMe₂)₄ → [C₆H₅N]Hf(NMe₂)₃* + HNMe₂, where the inhibitor's group is in square brackets", "sort": "an attack at the inhibitor's own N–H", "lengths_at_its_top_Å": {"N–H, parting": 1.43, "H–N, forming": 1.23, "Hf–N, forming": 3.92}, "barrier_eV": {"r²SCAN+rVV10": 0.61, "rev-vdW-DF2": 0.56, "optB88-vdW": 0.63, "spread": "0.07 eV (11%)"}, "top_eV": {"r²SCAN+rVV10": -0.47, "rev-vdW-DF2": -0.31, "optB88-vdW": -0.54, "spread": "0.23 eV (49%)"}, "reaction_energy_with_the_by_product_in_the_gas_eV": {"r²SCAN+rVV10": -1.25, "rev-vdW-DF2": -0.98, "optB88-vdW": -1.15, "spread": "0.27 eV (22%)"}, "desorption_barrier_of_the_by_product_eV": "The products lie under 0.1 eV higher apart than where the path ended, which may be a strained state.", "vibrations": "estimated", "log10_prefactor_per_second_at_250_C": 11.6}, "log10_rate_of_the_fastest_reaction_per_site_per_second": {"r²SCAN+rVV10": [2.6, 1.4, 0.6], "rev-vdW-DF2": [0.8, -0.1, -0.6], "optB88-vdW": [3.4, 2.1, 1.2], "spread": [2.6, 2.2, 1.8]}, "other_reactions": [{"equation": "Hf(NMe₂)₄ → C₈H₂₃HfN₄* + H*, by C–H scission", "r²SCAN+rVV10": {"top_eV": -0.4, "reaction_energy_eV": -1.73}}]}}, "comparison": {"about": "These are calculated steps on ideal slabs, and no forecast of whether or where a film grows, even where the methods agree. A rule that we built on such steps called 22 of 50 published cases of selective deposition rightly (44%), where always saying “no selectivity” gets 25. What follows comes from the same states as the rates above. The precursor's uptake is how often an empty site gains it for at least a second. Where the bound molecule stays that long, every collision is assumed to count, less any that a calculated saddle before that state turns back. Otherwise it's the collisions times the chance of its likeliest reaction that leaves its central atom there. It has a range where a product can fall back or carry that atom off, or where the whole molecule, if it ignored its neighbours, would fill most sites but leaves within a second, as the further step that uses that state up takes a second or no time. Where r²SCAN+rVV10 has a by-product leave within that second, its calculated exit is the further step, and gives no range. By our own criterion the inhibitor stays where a lone molecule takes the layer's form within 100 s at 100 Pa, and then can't return to the gas within a second. A form that loses an H to a metal, or an acidic one to a bare metallic nitride's N or a metal's adsorbed O (whose hop to the metal is assumed), stays instead unless it's over 0.2 eV uphill in free energy, with that H adsorbed or gone as H₂ at 0.1 Pa, and always where we lack the H's energy. The layer is then taken to be complete, unless heat removes one of its molecules, or takes one over the top of a scission on a metal (other than a β hydrogen's), within a second, which may only thin it, and the precursor then has no rate. Nor has it where a form that wouldn't last crosses such a top, or loses one of two fragments other than H, sooner than it returns to the gas. Otherwise, where no form stays the surface is taken to be clean, though a few molecules may still break there, and where only another form does, whose layer wasn't calculated, the precursor has no rate. A layer is full by our own cut-off on what a further molecule gains, and a missing molecule's site is as it was before the inhibitor came. Further bonds, cross-links and reactions of a molecule's leftover ligands are left out, and only a few sorts of loss were searched. A form that has given off a by-product is assumed not to return, though on a hydroxylated oxide it might, by taking a neighbouring OH's proton.", "the_inhibitor's_fate": {"W(110)": {"note": "These leave out its decomposition, which has no calculated rate.", "r²SCAN+rVV10": ["stays unless it decomposes", "stays unless it decomposes", "stays unless it decomposes"], "rev-vdW-DF2": ["stays unless it decomposes", "stays unless it decomposes", "stays unless it decomposes"], "optB88-vdW": ["stays unless it decomposes", "stays unless it decomposes", "stays unless it decomposes"]}, "AlN": {"r²SCAN+rVV10": ["reacts too slowly to stay", "reacts too slowly to stay", "reacts too slowly to stay"], "rev-vdW-DF2": ["reacts too slowly to stay", "reacts too slowly to stay", "reacts too slowly to stay"], "optB88-vdW": ["reacts too slowly to stay", "reacts too slowly to stay", "reacts too slowly to stay"], "HSE06-D3(BJ)": ["reacts too slowly to stay", "reacts too slowly to stay", "reacts too slowly to stay"], "ωB97M-V": ["reacts too slowly to stay", "reacts too slowly to stay", "reacts too slowly to stay"]}}, "log10_of_the_precursor's_uptake_on_W(110)_over_that_on_AlN": {"without the inhibitor": {"r²SCAN+rVV10": [8.2, 8.2, 8.2], "rev-vdW-DF2": [11.4, 10.8, 10.4], "optB88-vdW": [7.1, 7.3, 7.4], "spread": [4.3, 3.5, 3.0]}}, "at_250_C": {"the inhibitor": "By r²SCAN+rVV10, on W(110) the inhibitor stays unless it decomposes, and on AlN it reacts too slowly to stay. On W(110) no rate is given for the layer's loss by heat.", "without the inhibitor": "By r²SCAN+rVV10, on W(110) the precursor binds by 4.0 eV and stays, and is assumed to be taken up at every collision, which is an upper limit, as any barrier on its way in is left out. On AlN the precursor is taken up by reacting (N–H* + Hf(NMe₂)₄ → N–Hf(NMe₂)₃* + HNMe₂), at about 10^-4 s⁻¹. Its calculated uptake is at least tenfold faster on W(110) by all 3 methods."}}, "run_times": {"about": "Measured hours of all the calculations that this pair draws on, most of which other records share. A card is a GPU.", "programs": ["dft", "dft", "PET-MAD-S 1.6.0", "simple-dftd3 1.7"], "r²SCAN+rVV10": {"core_hours": 1042.91}, "rev-vdW-DF2": {"core_hours": 134.31}, "optB88-vdW": {"core_hours": 145.94}, "HSE06-D3(BJ)": {"core_hours": 0.7, "card_hours": 0.09}, "ωB97M-V": {"core_hours": 5.05, "card_hours": 0.11}, "searches, and other runs": {"core_hours": 434.83, "card_hours": 0.3}}}